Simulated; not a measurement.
{"formula": "TiNbP", "space_group": "Pnma", "property": "relaxed structure and formation energy", "method": {"name": "r²SCAN", "program": "dft", "known_error": "On compounds other than oxides and halides in our tests, it missed measured formation enthalpies by 0.06 eV per atom and volumes by 1.6% on average. Its competing phases and elements may have used any of our builds. Put on one zero, their energies agreed within 0.13 meV per atom in nine of ten, but about one magnetic run in fifty ended in another state."}, "notes": ["A learned potential took the relaxation's first steps, and DFT finished it. No distortion of lower symmetry was looked for, except any that an order of spins or orbitals brings, so the crystal may be unstable against one.", "The hull is built from a list of measured and predicted phases of these elements, in the same method. Most of those were relaxed by a learned potential and then loosely by DFT, which in a few left the potential's cell as it was.", "In our tests the cohesive energies of 22 transition metals missed by 0.4 eV per atom on average, and a compound carries its elements' errors in proportion.", "The states at the Fermi level are averaged over about 0.1 eV.", "The formation energy is relative to ω-Ti (lower in r²SCAN than its usual form), bcc Nb and black P (measured enthalpies usually start from red P or else from white P, which lies higher)."], "values": {"formation_energy_eV_per_atom": -1.057, "energy_above_hull_meV_per_atom": 40, "cohesive_energy_eV_per_atom": 5.89, "band_gap_eV": 0.0, "states_at_fermi_level_per_eV_per_atom": 0.46, "unenhanced_sommerfeld_coefficient_mJ_per_K2_per_mol_of_atoms": 1.09, "density_g_per_cm3": 6.14, "volume_Å3_per_atom": 15.49, "magnetic_order": "none", "dimensions_of_bonding": 3, "is_polar": false, "nearest_neighbours_Å": {"Nb–P": 2.49, "Ti–P": 2.58}, "neighbours": {"Ti": "5 P (2 at 2.58, 2 at 2.69 and 1 at 2.92 Å), 6 Nb at 2.87 to 3.28 Å and 4 Ti (2 at 3.28 and 2 at 3.44 Å)", "Nb": "4 P (2 at 2.49, 1 at 2.52 and 1 at 2.67 Å), 4 Nb (2 at 2.75 and 2 at 3.44 Å) and 6 Ti at 2.87 to 3.28 Å", "P": "4 Nb (2 at 2.49, 1 at 2.52 and 1 at 2.67 Å) and 5 Ti (2 at 2.58, 2 at 2.69 and 1 at 2.92 Å)"}, "lowest_mixture_of_other_formulas": [{"formula": "Nb2P", "space_group": "Pmma", "share_of_atoms": 0.5, "formation_energy_eV_per_atom": -0.931, "structure_is_from": "the Materials Project"}, {"formula": "Ti2P", "space_group": "Pnma", "share_of_atoms": 0.5, "formation_energy_eV_per_atom": -1.165, "structure_is_from": "OQMD"}], "energy_above_that_mixture_meV_per_atom": -9}, "structure": {"cell": {"a": 6.613, "b": 3.444, "c": 8.162}, "sites": [["Ti", "4c", 0.0363, 0.25, 0.1688], ["Nb", "4c", 0.1436, 0.25, 0.5614], ["P", "4c", 0.2533, 0.25, 0.8566]], "relaxed_in": "r²SCAN", "before_relaxation": {"source": "a calculated one from the Open Quantum Materials Database", "space_group": "Pnma", "cell": {"a": 6.631, "b": 3.441, "c": 8.184}, "sites": [["Ti", "4c", 0.035, 0.25, 0.1688], ["Nb", "4c", 0.1445, 0.25, 0.5615], ["P", "4c", 0.2541, 0.25, 0.856]]}}, "notes_on_the_results": {"notes": ["Through its 5 P, Ti shares edges with 6 Ti and 6 Nb, and corners with 8 Ti (Ti–P–Ti 139 to 140°) and 8 Nb. Through its 4 P, Nb shares edges with 6 Ti and 2 Nb, and corners with 8 Ti and 8 Nb (Nb–P–Nb 87 to 136°).", "The crystal lies 40 meV per atom above another structure of this formula, one built by analogy with a form of UTiP, in space group Pnma too but with its atoms arranged differently. That structure has a formation energy of −1.097 eV per atom and 15.0 Å³ per atom, and is listed with 12 atoms in its primitive cell. On its own mesh of k-points, that structure's gap is zero in r²SCAN.", "The relaxed crystal is itself among the listed phases, one built by analogy with a form of HfNbP.", "No lower state came from starting with parallel or opposed spins."]}, "run_times": {"relaxation_and_ground_state": ["The learned potential PET-MAD, first guess at the structure, which DFT may not use (12 atoms): 12 s on 4 vCPUs (Intel Xeon).", "r²SCAN single point, 9 runs (12 atoms): from 11 s (168 k-points, light settings) to 29 s (168 k-points, spin-polarised, light settings) on 4 vCPUs, summing to 2.8 min.", "r²SCAN single point, 3 runs (spin-polarised, light settings): from 7 s (12 atoms, 168 k-points) to 19 s (24 atoms, 96 k-points) on 16 vCPUs (AMD EPYC), summing to 44 s.", "r²SCAN relaxation (12 atoms, 192 k-points, 6 steps): 11 s on 16 vCPUs (AMD EPYC).", "r²SCAN single point with band energies (12 atoms, 240 k-points, bands at 226 k-points): 10 s on 16 vCPUs (AMD EPYC).", "Together these used 29 vCPU-minutes."]}}